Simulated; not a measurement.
{"film": "amorphous Ga–Zn oxide (Ga:Zn = 5:1)", "defect": "an oxygen vacancy", "method": "Plane-wave PAW DFT in VASP 6.6.1, with the potentials In_d, Ga_d_GW, Zn, O and H, at 450 eV, in a periodic amorphous cell of about 72 metal atoms, made self-consistent at the one k-point (¼, ¼, ¼). Each run begins with a rough one in PBEsol, which in a charged cell gives a BRMIX warning, as it starts from neutral atoms. Every run is a single point at a structure that r²SCAN relaxed in our DFT code, in a cell that a learned potential had quenched. A defect's structure is a minimum from a search about one site. It needn't be the lowest there, nor its charge the stable one. The cell has one defect for about 100 O, and a uniform background cancels any charge. Its O are matched to the perfect film's by the least movement, which also names any vacant site, and a distance from the defect is from the nearest of that site and its H. The O K edge is the absorption of X-rays by one O's 1s electron, in the dipole approximation, as the mean of three polarisations. The cell is made self-consistent, without spin, with a whole 1s electron or half of one taken from that O and from the cell, in the meta-GGA r²SCAN or LAK. With that density held, the empty levels are found at four special k-points. A line's energy is its level, plus the cost in total energy of the whole hole in the same functional, plus one constant for each method, which puts crystalline ZnO's highest peak at 537.6 eV, the median of seven published spectra, which span 1.1 eV. Lines are Gaussians, 1 eV wide at half height, and there are no vibrations or excitations of a second electron. Everything is for 528 to 548 eV. The edge is where the cross-section first reaches 0.25 Mb, the mean energy is weighted by it, and a peak is a maximum that stands out by 3% of the highest. An initial-state shift is the depth of r²SCAN's 1s level with no hole, less the mean in the perfect cell. For that, the levels of the half of the atoms that lie furthest from the defect are aligned with the perfect cell's. The O is the hydroxyl's, or at a vacancy the one within 4 Å whose level the vacancy changes most, up or down. It's compared with the O at the same site of the perfect film. A film's spectrum would be the mean over all its O. The initial-state shifts aren't corrected for the charged defect's periodic images or background. In, Ga and Zn count as bonded to O within 2.65, 2.35 and 2.5 Å, and to H within 2.45, 2.2 and 2.25, and H to O within 1.3.", "film's_making": "The film is modelled by 8 cubic, periodic and stoichiometric cells of 174 atoms, with no surface and no hydrogen of their own. A learned potential cooled each from a melt, at 10 K/ps from 1,900 to 700 K, at no pressure. r²SCAN relaxed the cells to zero pressure, though a cube keeps a shear stress of about 1 GPa, and aged them: it put a vacancy (neutral, and +2) or a proton at each O, or a hydride beside each metal atom, relaxed, undid that and relaxed again, and kept any form that was over 0.04 eV lower with no O–O or metal–metal bond. A wider search can still find lower ones. A sputtered or ALD film isn't made so, and its structure may differ.", "known_errors": "At three sites in r²SCAN with a whole hole, a 3×3×3 mesh in place of the four k-points changed the cross-section by 1% on average, and moved the edge and peaks by at most 0.1 eV, though a faint peak can come or go. No larger cell was tried, and no second code has repeated a spectrum.", "lab_check": "Six measured peaks of crystalline β-Ga₂O₃, In₂O₃ and Mg(OH)₂ were compared with our nearest ones. On the scale that we had fixed beforehand, from the highest peaks of ZnO and MgO, r²SCAN's with a whole hole were 1.0 eV off on average, or 30% of the peaks' spacing, which misses our bar of 15%. That matched different peaks of MgO, so after seeing the spectra we set the scale here on ZnO alone. On it the miss is 0.5 eV (15%) with a whole hole in either functional, which is no fresh test. Half a hole does as well on the oxides, but gives no separate first peak in the hydroxide. The heights weren't checked, and we found no measured spectrum of a film like these or of a defect.", "series": "O K edges: oxygen vacancies in amorphous Ga–Zn oxide (Ga:Zn = 5:1)", "cell": {"name": "cell 3, site 145", "atoms_with_no_defect": "Ga60 Zn12 O102", "side_Å": 12.83, "film's_density_g/cm³": 5.2}, "charge": "+2", "metals_about_the_vacant_site_in_the_perfect_film": "Ga3", "atoms_within_4_Å_of_the_defect_or_described_below,_by_their_numbers_in_this_cell,_xyz_in_Å": "the vacant site: 0.00 0.00 0.00; Ga 59: 0.01 -1.67 -1.04; Ga 10: 1.73 0.85 -0.95; O 109: 1.55 1.41 0.82; O 94: -1.10 -0.63 -2.04; O 114: 1.65 -0.91 -1.54; O 72: 1.75 -1.27 1.26; Ga 3: -1.59 0.95 1.94; Ga 41: 1.53 0.17 2.23; O 142: -0.75 -2.61 0.34; O 95: 0.58 2.00 -1.84; O 121: -1.24 2.38 0.79; O 164: -2.58 -0.35 1.14; O 76: -0.19 0.32 2.98; Zn 71: -1.80 1.12 -2.38; Ga 26: -2.48 -2.16 0.72; Ga 36: -0.49 3.33 -0.89; O 152: -0.05 -3.27 -1.98; Ga 43: 1.67 3.20 1.43; O 138: 3.53 1.31 -1.17", "about_this_form": ["The perfect film here is a lower form of the cell, to which the search for this defect led."], "O": "atom 114", "is": "the most changed O within 4 Å", "neighbours_(and_how_many_O_each_metal_has)": "Ga at 1.85 Å (4 O), Ga at 1.88 Å (4 O), Ga at 1.93 Å (4 O)", "from_the_defect_Å": 2.43, "in_the_perfect_film": "Ga at 1.84 Å (4 O), Ga at 1.92 Å (5 O), Ga at 1.97 Å (5 O)", "moved_from_there_Å": 0.2, "initial-state_shift_in_r²SCAN_eV": 0.85, "of_which_the_change_from_the_perfect_film_eV": 0.94, "absorption_in_the_perfect_film": {"cross-section_in_Mb_at_every_0.5_eV_from_528_eV": {"r²SCAN, whole hole": "0.00 0.00 0.00 0.00 0.00 0.00 0.00 0.02 0.06 0.16 0.33 0.56 0.87 1.19 1.36 1.15 0.93 0.92 0.91 0.86 0.76 0.66 0.64 0.65 0.60 0.56 0.51 0.45 0.43 0.45 0.47 0.44 0.42 0.39 0.38 0.37 0.37 0.34 0.32 0.31 0.29", "r²SCAN, half a hole": "0.00 0.00 0.00 0.00 0.00 0.00 0.01 0.03 0.07 0.15 0.25 0.39 0.56 0.80 1.14 1.29 1.24 1.11 1.09 1.05 0.92 0.84 0.84 0.82 0.83 0.80 0.68 0.60 0.60 0.62 0.57 0.52 0.52 0.52 0.49 0.47 0.44 0.39 0.37 0.34 0.35", "LAK, whole hole": "0.00 0.00 0.00 0.00 0.00 0.00 0.00 0.02 0.07 0.18 0.35 0.58 0.85 1.13 1.32 1.15 0.98 0.95 0.86 0.79 0.70 0.63 0.61 0.60 0.56 0.53 0.49 0.43 0.42 0.44 0.46 0.44 0.41 0.39 0.38 0.36 0.35 0.34 0.32 0.30 0.29"}, "peaks_in_eV_(and_Mb)": {"r²SCAN, whole hole": "535.0 (1.36)", "r²SCAN, half a hole": "535.6 (1.29)", "LAK, whole hole": "535.0 (1.32)"}, "edge_eV": {"r²SCAN, whole hole": 532.79, "r²SCAN, half a hole": 533.02, "LAK, whole hole": 532.74}, "mean_energy_eV": {"r²SCAN, whole hole": 538.8, "r²SCAN, half a hole": 539.29, "LAK, whole hole": 538.76}}, "absorption_with_the_defect": {"cross-section_in_Mb_at_every_0.5_eV_from_528_eV": {"r²SCAN, whole hole": "0.00 0.00 0.00 0.00 0.00 0.00 0.00 0.02 0.10 0.18 0.29 0.71 1.22 1.34 1.16 0.92 0.77 0.73 0.86 0.94 0.86 0.79 0.68 0.53 0.52 0.51 0.46 0.45 0.43 0.40 0.41 0.43 0.42 0.41 0.38 0.37 0.36 0.33 0.33 0.33 0.31", "r²SCAN, half a hole": "0.00 0.00 0.00 0.00 0.00 0.00 0.00 0.02 0.07 0.16 0.31 0.54 0.79 1.02 1.09 1.07 1.01 0.97 1.03 1.12 1.17 1.07 0.82 0.69 0.69 0.63 0.60 0.60 0.57 0.54 0.55 0.54 0.51 0.48 0.48 0.47 0.42 0.38 0.36 0.34 0.34", "LAK, whole hole": "0.00 0.00 0.00 0.00 0.00 0.00 0.00 0.03 0.11 0.17 0.34 0.82 1.23 1.23 1.07 0.88 0.77 0.78 0.92 0.91 0.78 0.71 0.62 0.50 0.49 0.47 0.43 0.43 0.42 0.39 0.39 0.41 0.40 0.40 0.38 0.37 0.35 0.31 0.31 0.31 0.30"}, "peaks_in_eV_(and_Mb)": {"r²SCAN, whole hole": "534.4 (1.35), 537.4 (0.94)", "r²SCAN, half a hole": "535.0 (1.09), 538.0 (1.17)", "LAK, whole hole": "534.2 (1.27), 537.2 (0.95)"}, "edge_eV": {"r²SCAN, whole hole": 532.91, "r²SCAN, half a hole": 532.84, "LAK, whole hole": 532.84}, "mean_energy_eV": {"r²SCAN, whole hole": 538.71, "r²SCAN, half a hole": 539.15, "LAK, whole hole": 538.64}}, "change_from_the_perfect_film_eV": {"edge": {"r²SCAN, whole hole": 0.12, "r²SCAN, half a hole": -0.18, "LAK, whole hole": 0.1}, "mean energy": {"r²SCAN, whole hole": -0.09, "r²SCAN, half a hole": -0.14, "LAK, whole hole": -0.12}}, "run_times": ["r²SCAN ground state, with core levels and field gradients, in VASP, 2 runs (173 to 174 atoms): 557 to 692 s each on 16 vCPUs (Intel Xeon).", "r²SCAN single point with a core hole, and its absorption at that density, in VASP, 2 runs (173 to 174 atoms): 1,382 to 1,404 s each on 16 vCPUs (AMD EPYC).", "r²SCAN single point with half a core hole, and its absorption at that density, in VASP, 2 runs (173 to 174 atoms): 1,995 to 2,626 s each on 16 vCPUs (AMD EPYC, Intel Xeon).", "LAK single point with a core hole, and its absorption at that density, in VASP, 2 runs (173 to 174 atoms): 1,869 to 3,729 s each on 16 vCPUs (AMD EPYC, Intel Xeon).", "LAK ground state, with core levels and field gradients, in VASP, 2 runs (173 to 174 atoms): 561 to 715 s each on 16 vCPUs (AMD EPYC, Intel Xeon)."]}